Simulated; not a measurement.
{"formula": "TaCuSi2", "space_group": "P4/nmm", "property": "relaxed structure and formation energy", "method": {"name": "r²SCAN", "program": "dft", "known_error": "On alloys and other crystals with few anions or none in our tests, it missed measured formation enthalpies by 0.05 eV per atom and volumes by 1.5% on average. Its competing phases and elements may have used any of our builds. Put on one zero, their energies agreed within 0.13 meV per atom in nine of ten, but about one magnetic run in fifty ended in another state."}, "notes": ["A learned potential took the relaxation's first steps, and DFT finished it. No distortion of lower symmetry was looked for, except any that an order of spins or orbitals brings, so the crystal may be unstable against one.", "The values with spin–orbit coupling rest on a further run, with no atom moved. All the others leave it out.", "The hull is built from a list of measured and predicted phases of these elements, in the same method. Most of those were relaxed by a learned potential and then loosely by DFT, which in a few left the potential's cell as it was.", "In our tests the cohesive energies of 22 transition metals missed by 0.4 eV per atom on average, and a compound carries its elements' errors in proportion.", "The states at the Fermi level are averaged over about 0.1 eV.", "A label such as Si1 counts that element's sites, in the structure's order.", "The formation energy is relative to bcc Ta, fcc Cu and diamond Si.", "Our list of phases has no other structure of this formula, so none was compared."], "structure": {"origin_choice": 2, "cell": {"a": 3.57, "c": 8.708}, "sites": [["Ta", "2c", 0.25, 0.25, 0.274], ["Cu", "2a", 0.75, 0.25, 0], ["Si", "2b", 0.75, 0.25, 0.5], ["Si", "2c", 0.25, 0.25, 0.8162]], "relaxed_in": "r²SCAN", "before_relaxation": {"source": "a calculated one from the Alexandria database", "space_group": "P4/nmm", "origin_choice": 2, "cell": {"a": 3.595, "c": 8.768}, "sites": [["Ta", "2c", 0.25, 0.25, 0.2747], ["Cu", "2a", 0.75, 0.25, 0], ["Si", "2b", 0.75, 0.25, 0.5], ["Si", "2c", 0.25, 0.25, 0.814]]}}, "values": {"formation_energy_eV_per_atom": -0.361, "energy_above_hull_meV_per_atom": 0, "cohesive_energy_eV_per_atom": 5.66, "band_gap_eV": 0.0, "states_at_fermi_level_per_eV_per_atom": 0.16, "unenhanced_sommerfeld_coefficient_mJ_per_K2_per_mol_of_atoms": 0.39, "density_g_per_cm3": 9.0, "volume_Å3_per_atom": 13.87, "magnetic_order": "none", "formation_energy_with_spin_orbit_eV_per_atom": -0.356, "band_gap_with_spin_orbit_eV": 0.0, "states_at_fermi_level_with_spin_orbit_per_eV_per_atom": 0.16, "dimensions_of_bonding": 3, "is_polar": false, "nearest_neighbours_Å": {"Cu–Si": 2.4, "Si–Si": 2.52, "Ta–Si": 2.64}, "neighbours": {"Ta": "8 Si (4 at 2.64 and 4 at 2.66 Å) and 4 Cu at 2.98 Å [distorted cuboctahedron]", "Cu": "4 Si at 2.40 Å, 4 Cu at 2.52 Å and 4 Ta at 2.98 Å [cuboctahedron]", "Si1": "4 Si at 2.52 Å and 4 Ta at 2.66 Å", "Si2": "4 Cu at 2.40 Å and 4 Ta at 2.64 Å"}, "shortest_distances_of_other_pairs_Å": {"Ta–Ta": 3.57}, "lowest_mixture_of_other_formulas": [{"formula": "TaSi2", "space_group": "P6_422", "share_of_atoms": 0.616, "formation_energy_eV_per_atom": -0.46, "structure_is_from": "the Materials Project"}, {"formula": "Cu4Si", "space_group": "P2_13", "share_of_atoms": 0.268, "formation_energy_eV_per_atom": -0.081, "structure_is_from": "our own calculations"}, {"formula": "Ta5Cu4Si4", "space_group": "I4/m", "share_of_atoms": 0.116, "formation_energy_eV_per_atom": -0.486, "structure_is_by_analogy": true}], "energy_above_that_mixture_meV_per_atom": 0}, "notes_on_the_results": {"notes": ["The relaxed crystal is itself among the listed phases, one from Alexandria.", "No lower state came from starting with parallel spins.", "Its electrons could fill whole bands, but these overlap the next by at least 0.98 eV."]}, "run_times": {"relaxation_and_ground_state": ["The learned potential PET-MAD, first guess at the structure, which DFT may not use (8 atoms): 14 s on 4 vCPUs (Intel Xeon).", "r²SCAN single point, 5 runs (8 atoms): from 6 s (294 k-points, light settings) to 10 s (768 k-points) on 4 vCPUs (AMD EPYC), summing to 42 s.", "r²SCAN relaxation (8 atoms, 384 k-points, 6 steps): 13 s on 4 vCPUs (AMD EPYC).", "r²SCAN single point with band energies (8 atoms, 384 k-points, bands at 205 k-points): 12 s on 4 vCPUs (AMD EPYC).", "r²SCAN single point with density of states (8 atoms, 216 k-points, 1,728-point k-mesh for the density of states): 12 s on 4 vCPUs (AMD EPYC).", "r²SCAN+SOC single point with density of states (8 atoms, 216 k-points, 1,728-point k-mesh for the density of states): 15 s on 16 vCPUs (AMD EPYC).", "Together these used 10 vCPU-minutes."]}}